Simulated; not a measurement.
{"formula": "Ba2Cu2UTe5", "space_group": "C2/m", "property": "electric field gradients and quadrupole couplings", "method": {"name": "r²SCAN+rVV10", "program": "dft", "known_error": "In our tests on 74 crystals, none a known magnet or with a U, 83 quadrupole couplings lay typically 10% from the measured ones, but small ones can be far off, and in four salts with nearly degenerate d orbitals Fe's Mössbauer splittings were mostly 1.6 to 3 times too large."}, "notes": ["The gradients are for atoms at rest. Vzz is the tensor's principal value of largest size. A coupling is the size of eQVzz/h, for the isotope's tabulated quadrupole moment Q (Stone, IAEA, INDC(NDS)-0833, 2021). A site's number counts its element's sites in the structure's order.", "Spin–orbit coupling is left out, which can move the gradients at and beside U and Te. In our tests it moved some heavy elements' by next to nothing, and Bi's in Bi₂Se₃ by over half.", "The gradients are those of the magnetic state, whose order, uneven filling of the orbitals or slight distortion can give a site a gradient or an asymmetry that the structure's symmetry forbids. Where it makes a site's atoms differ, the largest is given. An NQR line leaves out the hyperfine field of that order, which would split it.", "The remaining notes are on the crystal's structure and ground state.", "A partly filled 5f shell has several states in r²SCAN, and a calculation can end in one that is up to 0.1 eV per atom above the lowest, with another gap and another ranking of the magnetic orders.", "The ground state's moments on uranium are the spins alone, without the orbital moments that spin–orbit coupling brings. The real moments on uranium, and their order, may be quite different, or they may vanish.", "r²SCAN+rVV10 can choose the wrong magnetic order, or give one to a crystal that really has none."], "caution": "The crystal's structure or ground state is in some doubt; see the notes after the results.", "values": {"sites": {"Ba": {"Vzz_1e21_V_per_m2": 4.83, "asymmetry": 0.23, "isotope": "137Ba", "quadrupole_coupling_size_MHz": 27.5, "highest_NQR_line_MHz": 13.9}, "Cu": {"Vzz_1e21_V_per_m2": 1.53, "asymmetry": 0.15, "Vzz_axis": "towards a neighbouring Te", "isotope": "63Cu", "quadrupole_coupling_size_MHz": 8.16, "highest_NQR_line_MHz": 4.09}, "U": {"Vzz_1e21_V_per_m2": null}, "Te1": {"Vzz_1e21_V_per_m2": 22.6, "asymmetry": 0.38}, "Te2": {"Vzz_1e21_V_per_m2": 14.6, "asymmetry": 0.66}, "Te3": {"Vzz_1e21_V_per_m2": 12.1, "asymmetry": 0.23}}}, "structure": {"cell": {"a": 14.982, "b": 4.468, "c": 10.327, "beta": 115.81}, "sites": [["Ba", "4i", 0.1748, 0, 0.7019], ["Cu", "4i", 0.4502, 0, 0.715], ["U", "2a", 0, 0, 0], ["Te", "2d", 0, 0.5, 0.5], ["Te", "4i", 0.1488, 0, 0.3146], ["Te", "4i", 0.3788, 0, 0.0627]], "relaxed_in": "r²SCAN+rVV10", "starting_structure": "a calculated one, made by putting other elements into a structure from the Materials Project or the Crystallography Open Database and relaxing it with the learned potential PET-OMat"}, "ground_state": {"method": "r²SCAN+rVV10", "program": "dft", "energy_above_hull_meV_per_atom": 0, "magnetic_order": "antiferromagnetic"}, "notes_on_the_results": {"notes": ["In 10²¹ V/m², Vzz comes out as +8.57 (asymmetry 0.22) at U. That isn't given as a value, since the f shell may be partly filled, and this calculation can't be relied on for which of its orbitals are filled.", "By Löwdin's projections, Cu's d orbitals hold 9.80 electrons, and dxy + dx²−y² − (dxz + dyz)/2 − dz² is +0.03, with z along the axis of Vzz. These counts move charge from anions to cations, so they compare only between sites with like neighbours, and to about 0.03 electron. A positive imbalance makes Vzz more positive, but uneven p orbitals, which aren't counted, often outweigh it.", "The remaining notes are on the crystal's structure and ground state.", "The ground state's band edges weren't searched for again with spin–orbit coupling, so its gap with that may be too wide.", "In r²SCAN+rVV10, a gap as narrow as this crystal's is often half the real one, or less."]}, "run_times": {"this_property": ["r²SCAN+rVV10 single point with electric field gradients (20 atoms, 144 k-points, spin-polarised): 11 min on 16 vCPUs (Intel Xeon).", "r²SCAN+rVV10 single point (20 atoms, 144 k-points, spin-polarised): 6.7 min on 16 vCPUs (AMD EPYC).", "Together these used 4.8 vCPU-hours."]}}